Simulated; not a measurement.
{"formula": "W2MoTe6", "space_group": "P-6m2", "property": "refractive index and optical absorption", "method": {"name": "r²SCAN with spin–orbit coupling, by independent particles, with the shift that would give HSE06's gap without the coupling, and without excitons, local fields or phonons", "program": "dft", "known_error": "In our tests it missed 15 measured gaps of compounds of Tl, Pb or Bi by 0.4 eV on average, mostly too low, and eight refractive indices were 4% too high."}, "notes": ["Each transition is smeared by 0.1 eV, which limits how well an onset is placed.", "Local fields would lower the index and the absorption most for light polarised perpendicular to its layers. In our tests on four layered semiconductors, that index less the one within the layers was 0.2 to 0.6 too high, so a large birefringence may be half the real one, and a small one many times too small or of the wrong sign.", "The onsets share the error of HSE06's gap. In our tests on 150 semiconductors to which it gave 1 to 4 eV, HSE06 missed the measured gap by 0.3 eV on average, and was up to about 1 eV too narrow in ionic ones.", "The remaining notes are on the crystal's structure and ground state.", "Without spin–orbit coupling, a narrow gap in r²SCAN+rVV10 of a compound of Sb, Te, Hg or Tl can be too wide as well as too narrow.", "With spin–orbit coupling a gap in r²SCAN+rVV10 is usually too narrow, so it needn't be nearer the real one than the gap without."], "values": {"refractive_index_at_long_wavelengths": 3.75, "electronic_permittivity": 14.0, "refractive_index_at_589_nm": 4.37, "refractive_index_at_589_nm_by_polarisation": {"across c": 4.7, "along c": 3.71}, "birefringence_at_long_wavelengths": 0.839, "birefringence_at_589_nm": 0.992, "abbe_number": null, "onset_of_direct_absorption_at_1_per_μm_eV": 1.17, "onset_above_band_gap_eV": 0.21, "onset_of_direct_absorption_at_10_per_μm_eV": 1.69, "direct_absorption_at_589_nm_per_μm": 26, "efficiency_of_an_ideal_solar_cell_0.5_μm_thick_by_direct_absorption_percent": 25.9}, "structure": {"cell": {"a": 3.539, "c": 22.045}, "sites": [["W", "2g", 0, 0, 0.3221], ["Mo", "1c", "1/3", "2/3", 0], ["Te", "2g", 0, 0, 0.0815], ["Te", "2h", "1/3", "2/3", 0.2404], ["Te", "2h", "1/3", "2/3", 0.4037]], "relaxed_in": "r²SCAN+rVV10", "starting_structure": "a calculated one from the Alexandria database"}, "ground_state": {"method": "r²SCAN+rVV10", "program": "dft", "energy_above_hull_meV_per_atom": 32, "magnetic_order": "none"}, "notes_on_the_results": {"notes": ["Every transition is moved up by 0.31 eV, which without the coupling would make the least direct gap 1.28 eV, as in HSE06. The coupling narrows r²SCAN's least direct gap by 0.28 eV, to 0.70 eV, which the shift makes 1.00 eV. It narrows r²SCAN's band gap by 0.30 eV, and the same change turns the 1.26 eV in HSE06 into 0.96 eV.", "Some polarisation reaches 1 per μm at 1.15 eV, and at 1.70 eV all of them do, a spread of 0.55 eV. By axis, it is first reached at 1.15 eV across c and 1.70 eV along c.", "Up to 8 eV, the mean ε₂, smoothed, has peaks of 14 at 3.3 eV and 15 at 4.7 eV.", "Light of 589 nm lies above the direct gap, so the index there is the real part of a complex one, which we haven't tested and which can change fast with the wavelength. The mean index doesn't rise from 656 nm to 486, where it is 4.46 and 4.14, so it has no Abbe number.", "Sunlight (AM1.5G) offers 50.4 mA/cm² above the band gap of 0.96 eV, of which a film 500 nm thick on a mirror, with no reflection at its front, absorbs 42.1. With only the radiative loss of a perfect absorber with that gap, a film's efficiency would be 25.9%.", "Without the coupling, by the same functional and shift, absorption would reach 1 per μm at 1.37 eV, which is 0.11 eV above its band gap of 1.26 eV; the spread between polarisations would be 0.53 eV; at 589 nm the absorption would be 25 per μm and the index 4.45; a film's efficiency would be 30.3%."]}, "run_times": {"this_property": ["r²SCAN single point, 2 runs (9 atoms): 11 s (49 k-points) and 22 s (242 k-points) on 4 vCPUs (AMD EPYC).", "r²SCAN single point with band energies, 3 runs (9 atoms, 49 k-points): from 15 s (bands at 14 k-points) to 24 s (bands at 39 k-points) on 4 vCPUs (AMD EPYC), summing to 56 s.", "HSE06 single point with band energies (9 atoms, 128 k-points, bands at 3 k-points): 69 s on 16 vCPUs (AMD EPYC).", "r²SCAN+SOC single point with band energies (9 atoms, 49 k-points, with a search for the band edges over many further k-points): 14 s on 16 vCPUs (AMD EPYC).", "r²SCAN+SOC single point with independent-particle optics (9 atoms, 200 k-points, 12,800-point k-mesh for the optics, 118 empty bands): 96 min on 32 vCPUs (AMD EPYC).", "r²SCAN single point with independent-particle optics (9 atoms, 200 k-points, 12,800-point k-mesh for the optics, 59 empty bands): 8.0 min on 16 vCPUs (AMD EPYC).", "r²SCAN single point with independent-particle optics (9 atoms, 128 k-points, 59 empty bands): 6.0 min on 4 vCPUs (AMD EPYC).", "Together these used 54 vCPU-hours."]}}